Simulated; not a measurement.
{"fragment": "SiH4", "formula": "SiH4", "covered_by": "F*, 21 in the cell, or 16.9 a nm²", "face": "tetragonal MoSi₂(112)", "about": "Part of a network of reactions for the thermal atomic layer deposition of MoSi2 on itself. The slab was cut from the crystal at rev-vdW-DF2's lattice (a = 3.215, c = 7.867 Å), and is 8.3 Å thick, with its lowest 57% of atoms held and Si outermost. In rev-vdW-DF2 it had the lowest surface energy of 19 endings of 9 low-index faces that aren't polar, each in its smallest cell, at chemical potentials midway between those of the film's equilibria with its two neighbouring solids. In rev-vdW-DF2's tests of this slab with Cl, CO and an adatom, a finer k-mesh than the energies' moved an energy of adsorption by up to 0.02 eV (1.8%), a wider cell (where the site was the same) by 0.03 eV (2.3%), and more held layers by 0.09 eV (7.4%), where the percentages are of those energies' mean size. Its outer atoms shift off their symmetric places, in patterns that lie within 0.02 eV a cell of one another. The film is taken to be this form of the crystal, though it may grow in another, or be amorphous.", "method": "Plane-wave PAW DFT in our DFT code. rev-vdW-DF2 made the structures and vibrations, from starts that learned potentials proposed, and r²SCAN+rVV10, optB88-vdW and RPBE are single points on those structures. optB88-vdW is close kin to rev-vdW-DF2, so their agreement shows little. RPBE has no dispersion, so it binds large fragments too weakly, to the slab and to each other. A star marks what is adsorbed. Energies are electronic, with no zero-point energy unless they say so. PET-MAD ran with D3 dispersion. The slab is Mo24Si60, with its lowest 48 atoms held, in a cell of 1.24 nm² by 27.5 Å, with a dipole correction. Its k-mesh is 2×2 shifted for structures and 3×3 for energies, which are extrapolated from a Gaussian smearing of 0.2 eV. Each energy had a search for lower electronic states. rev-vdW-DF2's also tested for a magnet, and the other methods have spin only where it found one. In a bond or a structure the slab's atoms are marked (s) and the layer's (l), and z is from the slab's highest atom under the layer alone. Atoms count as bonded within 1.22 times the sum of their covalent radii plus 0.1 Å, and hollows of different stacking aren't told apart. Wavenumbers are with the slab held still, so by the reduced mass the stretch of a bond to one of its atoms is too low, by up to about half where that atom is much the lighter. The layer is held still too, so the stretch of a heavy atom's bond to one of its light atoms can be several times too low. The layer's copies are spectators, and whatever the equation names is added to them. Every structure has that same count, which stay whole on the slab but are arranged anew, and its energy is taken against the layer alone, as its own search arranged it, which needn't be the lowest way. What is added can squeeze the spectators into the rest of a small cell, which can cost more than on a wide face at this coverage. Only a metal atom that is added, bare or in a complex, may bond to spectators, and not if one of its ligands is their like. Any other bond to one counts as another species, and so as another step. Whether such a layer would form, or last at a process's temperature, isn't tested here.", "the_layer_alone_in_rev-vdW-DF2": {"copies_by_their_bonds": {"F to 1 Si": 11, "F to 2 Si": 6, "F to 1 Mo and 1 Si": 4}, "it_rebuilds_the_face": "It moves atoms of the slab by up to about 1.4 Å."}, "known_errors": ["Against 9 binding energies of H, O and small molecules on Ru, Rh and Ir, derived from measurements, the mean absolute error was 0.33 eV (29% of the mean size) in rev-vdW-DF2, 0.49 (43%) in r²SCAN+rVV10, 0.33 (29%) in optB88-vdW and 0.29 (25%) in RPBE. In rev-vdW-DF2, all of them were too strong. RPBE's error is mostly that of NH₃ and two alkanes, which it binds too weakly or not at all. In rev-vdW-DF2, 7 differences between them of over 0.2 eV (0.61 on average) were 25% off, and 100% had the right sign. So rev-vdW-DF2 missed our pass mark (0.2 eV and 25%, with differences under 50% off and 85% right in sign). Trends between faces are barely tested. No measured case had a halogen, a precursor or a large ligand, or was on Mo or a compound.", "That check is of clean faces. Among spectators only two values were checked, water's binding among O on Ru and CO's barrier to burning among O on Rh (with 0.44 of a layer, against the measured 0.5), and the mean absolute error was 0.18 eV (20% of the mean size) in rev-vdW-DF2, 0.33 (37%) in r²SCAN+rVV10, 0.18 (21%) in optB88-vdW and 0.27 (30%) in RPBE. These are too few for a pass.", "A lower arrangement may exist. A fragment that is no step's reactant has seldom had such a start.", "Of 161 random states and tops on covered faces, a search twice as long from another seed found one lower by over 0.1 eV for 29 (18%), by 1.12 eV at most, and only a higher one for 25. It found one for 1 of the 2 that had none.", "In 14 random cases with no spin in the narrower cells, VASP's r²SCAN+rVV10 gave the saddles' heights over their two ends within 0.008 eV of this program's on average (1.0% of their mean size), and 0.04 eV at worst."], "search": "The learned potential PET-MAD relaxed 112 starts, and then 64 changes to the lowest. The starts brought the free molecule down onto the layer or into a hole in it, or took its poses from the clean face, so a lower form may lie behind a barrier. Some were set aside, as one of the slab's atoms left its site (28 starts). Another learned potential relaxed the lowest again. DFT relaxed 5 of the proposed structures.", "reaction": "SiH4(g) → SiH4*", "its_energy_eV": {"covered": {"rev-vdW-DF2": -0.23, "r²SCAN+rVV10": -0.25, "optB88-vdW": -0.32, "RPBE": 0.13, "range": "0.45 eV, 194% of their mean size (0.09 eV without RPBE)", "signs": "differ, but only by RPBE's"}, "clean": {"rev-vdW-DF2": -0.23, "r²SCAN+rVV10": -0.22, "optB88-vdW": -0.28, "RPBE": 0.1}}, "rise_from_the_clean_face_eV": {"rev-vdW-DF2": -0.01, "r²SCAN+rVV10": -0.03, "optB88-vdW": -0.05, "RPBE": 0.02, "range": "0.07 eV, of values near zero (0.04 eV without RPBE)", "signs": "too near zero to tell"}, "in_rev-vdW-DF2": {"bonded": "it lies clear of the slab", "bonded_on_the_clean_face": "no bond to the slab", "bonds_to_the_slab_Å": "none, and the nearest contact is 3.53 Å", "own_bonds_Å": {"Si1–H2": 1.49, "Si1–H3": 1.49, "Si1–H4": 1.49, "Si1–H5": 1.49}, "bader_charge_e": 0.03, "bader_charges_e": {"Si1": 2.63, "H2": -0.64, "H3": -0.66, "H4": -0.65, "H5": -0.65}, "work_function_eV": {"the_layer_alone": 6.63, "with_it": 6.53}, "wavenumbers_cm-1": "35 40 66 106 120 170 880 884 890 946 951 2165 2179 2189 2192", "to_the_nearest_spectators_Å": ["H3–F(l) 2.72", "H2–F(l) 3.06", "H3–F(l) 3.30"], "structure_Å": "Si1 0.00 0.00 3.12; H2 1.01 -1.06 2.85; H3 -0.76 0.25 1.86; H4 0.67 1.26 3.53; H5 -0.95 -0.45 4.17; F(l) -2.28 -0.63 -0.22; F(l) 2.59 -2.44 0.63; F(l) -3.85 0.95 0.93"}, "notes_on_the_results": {"doubts": ["SiH4*, with the layer, moves an atom of the slab by about 1.37 Å, so it doesn't simply lie on the face as that was cut."]}, "run_times": ["a search for a fragment's layers with the learned potential PET-MAD (113 atoms): 2,383 s on 16 vCPUs (AMD EPYC).", "anneals by molecular dynamics, and relaxations with a learned potential, and not DFT (105 atoms): 128 s on one shared H100.", "relaxations with a learned potential, and not DFT, 2 runs (105 to 110 atoms): 2 to 3 s each on one shared H100.", "rev-vdW-DF2 relaxation of a slab in our DFT code, 9 runs (105 to 110 atoms): 60 to 401 s each on 16 vCPUs (AMD EPYC, Intel Xeon).", "rev-vdW-DF2 single point on a slab in our DFT code, with a search for lower electronic states, 4 runs (105 to 110 atoms): 61 to 488 s each on 16 vCPUs (AMD EPYC, Intel Xeon).", "a search for a fragment's poses with the learned potential PET-MAD (89 atoms): 135 s on 16 vCPUs (AMD EPYC).", "a search for a fragment's poses among spectators with the learned potential PET-MAD (110 atoms): 1,388 s on 16 vCPUs (Intel Xeon).", "r²SCAN+rVV10 single point on a slab in our DFT code, with a search for lower electronic states, 2 runs (105 to 110 atoms): 144 to 158 s each on 16 vCPUs (AMD EPYC).", "optB88-vdW single point on a slab in our DFT code, with a search for lower electronic states, 2 runs (105 to 110 atoms): 63 to 97 s each on 16 vCPUs (AMD EPYC, Intel Xeon).", "RPBE single point on a slab in our DFT code, with a search for lower electronic states, 2 runs (105 to 110 atoms): 52 to 61 s each on 16 vCPUs (AMD EPYC, Intel Xeon).", "rev-vdW-DF2 force constants of an adsorbate by finite differences in our DFT code (110 atoms): 326 s on 16 vCPUs (AMD EPYC)."]}